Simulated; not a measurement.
{"formula": "BiMnSe2", "space_group": "R-3m", "property": "magnetic ground state among collinear orders", "method": {"name": "r²SCAN+rVV10", "program": "dft", "known_error": "On metals of V to Ni other than oxides and halides in our tests, it told rightly whether a magnet has a net moment or is an antiferromagnet in 82 of 96, made strong magnets' net moments 14% too large on average, and gave moments to 13 of 22 that have no magnetic order. Its competing phases and elements may have used any of our builds. Put on one zero, their energies agreed within 0.13 meV per atom in nine of ten, but about one magnetic run in fifty ended in another state."}, "notes": ["The moments are spins alone, and a site's is that within a sphere whose radius is about 0.4 of its atom's shortest bond.", "The values with spin–orbit coupling rest on a further run, with no atom moved and the spins started along c. All the others leave it out.", "The polarisation is averaged over about 0.1 eV.", "Moments that are too large can reverse the polarisation's sign, as they do in iron.", "In our tests, without rVV10, r²SCAN made most magnetic metals' net moments too large, a few by over half. A weak moment can be several times too large, and even a large one may not be real.", "Without a U, r²SCAN+rVV10 can turn an insulating sulfide or selenide with moments into a metal, as r²SCAN did GaV₄S₈ in our tests, though most such metals had no gap in HSE06 either."], "caution": "Some of these results are doubtful; see the notes after them.", "structure": {"cell": {"a": 3.64, "c": 25.953}, "sites": [["Bi", "3a", 0, 0, 0], ["Mn", "3b", 0, 0, 0.5], ["Se", "6c", 0, 0, 0.1116]], "relaxed_in": "r²SCAN+rVV10", "starting_structure": "a calculated one from the Alexandria database"}, "values": {"magnetic_order": "ferromagnetic", "kind_of_order_is_decided_in_this_method": true, "net_moment_μB_per_formula_unit": 3.98, "magnetisation_T": 0.47, "site_moments_μB": {"Bi": 0.04, "Mn": 3.85, "Se": -0.08}, "spin_polarisation_at_fermi_level_percent": 68, "with_spin_orbit": {"sizes_of_spin_moments_μB": {"Mn": 3.83}, "net_spin_moment_μB_per_formula_unit": 3.94}, "without_it_on_the_same_k_points": {"sizes_of_spin_moments_μB": {"Mn": 3.85}, "net_spin_moment_μB_per_formula_unit": 3.99}, "list_of_orders": [{"order": "parallel spins", "energy_meV_per_magnetic_atom": 0}, {"order": "spins opposed in none of the Mn–Mn pairs at 3.63 Å and half at 8.92 Å", "energy_meV_per_magnetic_atom": 12.1}, {"order": "spins opposed in none of the Mn–Mn pairs at 3.63 Å and all at 8.92 Å", "energy_meV_per_magnetic_atom": 22}, {"order": "spins opposed in 2/3 of the Mn–Mn pairs at 3.63 Å and 2/3 at 8.92 Å", "energy_meV_per_magnetic_atom": 56}]}, "ground_state": {"method": "r²SCAN+rVV10", "program": "dft", "energy_above_hull_meV_per_atom": 123}, "notes_on_the_results": {"notes": ["By their coarse meshes of k-points, the list's energies can be several meV off.", "This is the lowest state found from seven collinear starts. The list's distances and energies, per Mn, are from rougher runs with fewer k-points, on the structure relaxed from parallel spins. With the two compared states relaxed and with the full k-points, the best other state of short period (spins opposed in none of the pairs at 3.63 Å and all at 8.92 Å) lies 22 meV per Mn higher. An order that turns over less often, as with two layers up and two down, or unevenly, as with one spin in four, lies closer to parallel spins, at +8.1 meV per Mn with the full k-points, but isn't counted as the best other state. The list leaves out further states, from +60 up.", "The Mn ions lie on a symmetry axis and, by a rough count from the net moment, may have their d level partly filled, and no run started from a Jahn–Teller distortion that alternates from ion to ion. So r²SCAN+rVV10 could have missed a gap that needs such a distortion, or an order of the orbitals or charges."]}}